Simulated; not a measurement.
{"series": "HCO*, on the clean faces of conductors", "what_changes": "the face", "about": "These values are gathered from the members' own records, and the series may have further members that aren't given here. A pair of members is compared in the methods that have both. The methods disagree on it if two put it in opposite orders, each by more than any stated margin, and it's otherwise too close to tell if one is within that margin. Signs are counted likewise. A percentage is null where the mean size is within the margin. Agreement between methods doesn't show that they're right.", "quantities": [{"quantity": "the energy of CH4(g) + H2O(g) → HCO* + 2.5 H2(g), in eV", "methods_and_checks": ["Plane-wave PAW DFT. rev-vdW-DF2 made the structures and vibrations, from starts that learned potentials proposed, and r²SCAN+rVV10, optB88-vdW and RPBE are single points on those structures. optB88-vdW is close kin to rev-vdW-DF2, so their agreement shows little, and RPBE has no dispersion, so it binds large fragments too weakly. A star marks what is adsorbed. Each fragment is alone in its cell on a clean face, where a film that grows is crowded and rough. Energies are electronic, with no zero-point energy unless they say so. Against 9 binding energies of H, O and small molecules on Ru, Rh and Ir, derived from measurements, the mean absolute error was 0.33 eV (29% of the mean size) in rev-vdW-DF2, 0.49 (43%) in r²SCAN+rVV10, 0.33 (29%) in optB88-vdW and 0.29 (25%) in RPBE. In rev-vdW-DF2, all of them were too strong. RPBE's error is mostly that of NH₃ and two alkanes, which it binds too weakly or not at all. In rev-vdW-DF2, 7 differences between them of over 0.2 eV (0.61 on average) were 25% off, and 100% had the right sign. So rev-vdW-DF2 missed our pass mark (0.2 eV and 25%, with differences under 50% off and 85% right in sign). Trends between faces are barely tested. No measured case had a halogen, a precursor or a large ligand, or was on Mo or a compound."], "members": [{"member": "Al₃Sc(111)", "rev-vdW-DF2": 0.96, "r²SCAN+rVV10": 1.13, "optB88-vdW": 0.82, "RPBE": 1.71}, {"member": "Al₃Ta(110)", "rev-vdW-DF2": 1.51, "r²SCAN+rVV10": 1.75, "optB88-vdW": 1.4, "RPBE": 2.24}, {"member": "Al₃Ti(110)", "rev-vdW-DF2": 1.36, "r²SCAN+rVV10": 1.55, "optB88-vdW": 1.23, "RPBE": 2.07}, {"member": "C49-TiSi₂(021)", "rev-vdW-DF2": 1.26, "r²SCAN+rVV10": 1.45, "optB88-vdW": 1.18, "RPBE": 1.89}, {"member": "C54-TiSi₂(111)", "note": "In DFT 1 of its 5 starts didn't stay whole, and the lowest of those became CH* + O*, so this minimum may be a high and short-lived one, whose energy is no guide to how strongly the face binds it.", "rev-vdW-DF2": 1.31, "r²SCAN+rVV10": 1.52, "optB88-vdW": 1.23, "RPBE": 2.03}, {"member": "C54-TiSi₂(131)", "rev-vdW-DF2": 0.39, "r²SCAN+rVV10": 0.55, "optB88-vdW": 0.33, "RPBE": 1.11}, {"member": "Co(0001)", "rev-vdW-DF2": 1.5, "r²SCAN+rVV10": 1.73, "optB88-vdW": 1.47, "RPBE": 2.28}, {"member": "CoAl(110)", "rev-vdW-DF2": 0.85, "r²SCAN+rVV10": 0.87, "optB88-vdW": 0.82, "RPBE": 1.6}, {"member": "CoSi(100)", "note": "In DFT 1 of its 5 starts didn't stay whole, and the lowest of those became CO* + H*, so this minimum may be a high and short-lived one, whose energy is no guide to how strongly the face binds it.", "rev-vdW-DF2": 1.23, "r²SCAN+rVV10": 1.34, "optB88-vdW": 1.16, "RPBE": 1.78}, {"member": "CoSi₂(110)", "rev-vdW-DF2": 1.26, "r²SCAN+rVV10": 1.39, "optB88-vdW": 1.14, "RPBE": 1.85}, {"member": "CoSi₂(111)", "rev-vdW-DF2": 1.42, "r²SCAN+rVV10": 1.49, "optB88-vdW": 1.41, "RPBE": 2.0}, {"member": "CsCl-type RuSi(110)", "rev-vdW-DF2": 1.7, "r²SCAN+rVV10": 1.94, "optB88-vdW": 1.65, "RPBE": 2.31}, {"member": "Cu(111)", "rev-vdW-DF2": 2.5, "r²SCAN+rVV10": 2.57, "optB88-vdW": 2.42, "RPBE": 3.07}, {"member": "D0₂₃-ZrAl₃(110)", "rev-vdW-DF2": 1.12, "r²SCAN+rVV10": 1.38, "optB88-vdW": 1.01, "RPBE": 1.86}, {"member": "HfN(100)", "rev-vdW-DF2": 0.91, "r²SCAN+rVV10": 0.88, "optB88-vdW": 0.68, "RPBE": 1.42}, {"member": "HfSi(210)", "rev-vdW-DF2": 0.88, "r²SCAN+rVV10": 1.05, "optB88-vdW": 0.81, "RPBE": 1.58}, {"member": "Ir(100)", "rev-vdW-DF2": 0.74, "r²SCAN+rVV10": 0.75, "optB88-vdW": 0.74, "RPBE": 1.52}, {"member": "Ir(111)", "rev-vdW-DF2": 1.14, "r²SCAN+rVV10": 1.19, "optB88-vdW": 1.09, "RPBE": 1.79}, {"member": "Ir(211)", "rev-vdW-DF2": 0.65, "r²SCAN+rVV10": 0.71, "optB88-vdW": 0.6, "RPBE": 1.18}, {"member": "IrAl(110)", "rev-vdW-DF2": 1.05, "r²SCAN+rVV10": 1.19, "optB88-vdW": 0.98, "RPBE": 1.61}, {"member": "IrSi(011)", "rev-vdW-DF2": 0.98, "r²SCAN+rVV10": 1.01, "optB88-vdW": 0.97, "RPBE": 1.57}, {"member": "MnP-type RhSi(011)", "rev-vdW-DF2": 1.4, "r²SCAN+rVV10": 1.56, "optB88-vdW": 1.36, "RPBE": 2.02}, {"member": "Mo(110)", "rev-vdW-DF2": 0.19, "r²SCAN+rVV10": 0.25, "optB88-vdW": 0.16, "RPBE": 0.96}, {"member": "Mo(111)", "rev-vdW-DF2": 0.75, "r²SCAN+rVV10": 0.83, "optB88-vdW": 0.73, "RPBE": 1.39}, {"member": "Mo(321)", "rev-vdW-DF2": 0.19, "r²SCAN+rVV10": 0.21, "optB88-vdW": 0.16, "RPBE": 0.89}, {"member": "Mo₃Si(110)", "rev-vdW-DF2": 1.5, "r²SCAN+rVV10": 1.8, "optB88-vdW": 1.43, "RPBE": 2.18}, {"member": "Mo₅Si₃(110)", "rev-vdW-DF2": 1.22, "r²SCAN+rVV10": 1.4, "optB88-vdW": 1.15, "RPBE": 1.98}, {"member": "NbSi₂(10-12)", "rev-vdW-DF2": 1.11, "r²SCAN+rVV10": 1.29, "optB88-vdW": 1.05, "RPBE": 1.92}, {"member": "Ni(111)", "rev-vdW-DF2": 1.47, "r²SCAN+rVV10": 1.66, "optB88-vdW": 1.41, "RPBE": 2.17}, {"member": "NiAl(100)", "rev-vdW-DF2": -0.15, "r²SCAN+rVV10": -0.06, "optB88-vdW": -0.35, "RPBE": 0.52}, {"member": "NiAl(110)", "rev-vdW-DF2": 1.67, "r²SCAN+rVV10": 1.78, "optB88-vdW": 1.59, "RPBE": 2.26}, {"member": "NiSi(010)", "rev-vdW-DF2": 0.72, "r²SCAN+rVV10": 0.7, "optB88-vdW": 0.66, "RPBE": 1.42}, {"member": "NiSi(111)", "rev-vdW-DF2": 0.62, "r²SCAN+rVV10": 0.62, "optB88-vdW": 0.55, "RPBE": 1.27}, {"member": "NiSi₂(111)", "rev-vdW-DF2": 1.69, "r²SCAN+rVV10": 1.9, "optB88-vdW": 1.6, "RPBE": 2.3}, {"member": "Ni₂Al₃(10-11)", "rev-vdW-DF2": -0.09, "r²SCAN+rVV10": -0.06, "optB88-vdW": -0.28, "RPBE": 0.65}, {"member": "Pt(111)", "rev-vdW-DF2": 1.38, "r²SCAN+rVV10": 1.5, "optB88-vdW": 1.3, "RPBE": 1.85}, {"member": "PtSi(011)", "rev-vdW-DF2": 1.47, "r²SCAN+rVV10": 1.51, "optB88-vdW": 1.44, "RPBE": 2.03}, {"member": "Rh(100)", "rev-vdW-DF2": 0.76, "r²SCAN+rVV10": 0.76, "optB88-vdW": 0.74, "RPBE": 1.55}, {"member": "Rh(111)", "note": "In DFT 1 of its 3 starts didn't stay whole, and the lowest of those became CO* + H*, so this minimum may be a high and short-lived one, whose energy is no guide to how strongly the face binds it.", "rev-vdW-DF2": 1.21, "r²SCAN+rVV10": 1.28, "optB88-vdW": 1.18, "RPBE": 1.91}, {"member": "Rh(211)", "rev-vdW-DF2": 1.01, "r²SCAN+rVV10": 0.96, "optB88-vdW": 1.05, "RPBE": 1.9}, {"member": "RhAl(110)", "rev-vdW-DF2": 1.37, "r²SCAN+rVV10": 1.52, "optB88-vdW": 1.3, "RPBE": 1.94}, {"member": "Ru(0001)", "note": "In DFT 2 of its 5 starts didn't stay whole, and the lowest of those became CO* + H*, so this minimum may be a high and short-lived one, whose energy is no guide to how strongly the face binds it.", "rev-vdW-DF2": 1.14, "r²SCAN+rVV10": 1.23, "optB88-vdW": 1.13, "RPBE": 1.88}, {"member": "Ru(10-11)", "rev-vdW-DF2": 0.56, "r²SCAN+rVV10": 0.62, "optB88-vdW": 0.56, "RPBE": 1.37}, {"member": "Ru(10-15)", "rev-vdW-DF2": 0.64, "r²SCAN+rVV10": 0.65, "optB88-vdW": 0.71, "RPBE": 1.53}, {"member": "RuAl(100)", "rev-vdW-DF2": 1.21, "r²SCAN+rVV10": 1.6, "optB88-vdW": 1.01, "RPBE": 1.84}, {"member": "RuAl(110)", "rev-vdW-DF2": 0.71, "r²SCAN+rVV10": 0.76, "optB88-vdW": 0.69, "RPBE": 1.46}, {"member": "ScSi(010)", "rev-vdW-DF2": 0.66, "r²SCAN+rVV10": 0.82, "optB88-vdW": 0.53, "RPBE": 1.37}, {"member": "TaSi₂(10-12)", "rev-vdW-DF2": 1.11, "r²SCAN+rVV10": 1.29, "optB88-vdW": 1.05, "RPBE": 1.93}, {"member": "TiN(100)", "rev-vdW-DF2": 1.78, "r²SCAN+rVV10": 1.97, "optB88-vdW": 1.73, "RPBE": 2.51}, {"member": "Ti₅Si₃(0001)", "note": "It has no spin in r²SCAN+rVV10, which would make the slab a stronger magnet. Its energy includes rev-vdW-DF2's change with spin less the clean slab's, of -0.01 eV. It had the program's warning on its electronic state: unconfirmed state.", "rev-vdW-DF2": -0.67, "r²SCAN+rVV10": -0.57, "optB88-vdW": -0.68, "RPBE": 0.33}, {"member": "W(110)", "rev-vdW-DF2": 0.0, "r²SCAN+rVV10": -0.03, "optB88-vdW": 0.0, "RPBE": 0.75}, {"member": "ZrSi₂(021)", "rev-vdW-DF2": 1.15, "r²SCAN+rVV10": 1.35, "optB88-vdW": 1.08, "RPBE": 1.78}, {"member": "hexagonal MoSi₂(10-11)", "rev-vdW-DF2": 0.96, "r²SCAN+rVV10": 1.12, "optB88-vdW": 0.86, "RPBE": 1.8}, {"member": "tetragonal MoSi₂(110)", "rev-vdW-DF2": 0.65, "r²SCAN+rVV10": 0.77, "optB88-vdW": 0.61, "RPBE": 1.45}, {"member": "tetragonal MoSi₂(112)", "rev-vdW-DF2": 1.3, "r²SCAN+rVV10": 1.44, "optB88-vdW": 1.23, "RPBE": 1.95}, {"member": "tetragonal WSi₂(112)", "rev-vdW-DF2": 1.21, "r²SCAN+rVV10": 1.36, "optB88-vdW": 1.12, "RPBE": 1.89}, {"member": "β-Mo₂N(001)", "rev-vdW-DF2": 0.4, "r²SCAN+rVV10": 0.52, "optB88-vdW": 0.36, "RPBE": 1.28}, {"member": "γ-TiAl(110)", "note": "In DFT 1 of its 4 starts didn't stay whole, and the lowest of those became CH* + O*, so this minimum may be a high and short-lived one, whose energy is no guide to how strongly the face binds it.", "rev-vdW-DF2": 0.74, "r²SCAN+rVV10": 0.97, "optB88-vdW": 0.6, "RPBE": 1.69}, {"member": "δ-Ni₂Si(100)", "rev-vdW-DF2": 1.42, "r²SCAN+rVV10": 1.51, "optB88-vdW": 1.38, "RPBE": 2.0}, {"member": "ε-TaN(10-11)", "rev-vdW-DF2": -0.61, "r²SCAN+rVV10": -0.67, "optB88-vdW": -0.71, "RPBE": 0.17}, {"member": "η₂-CuAl(001)", "rev-vdW-DF2": 1.05, "r²SCAN+rVV10": 1.3, "optB88-vdW": 0.87, "RPBE": 1.59}, {"member": "θ-CuAl₂(001)", "rev-vdW-DF2": 0.56, "r²SCAN+rVV10": 0.71, "optB88-vdW": 0.39, "RPBE": 1.11}, {"member": "θ-CuAl₂(101)", "note": "It moves an atom of the slab by 0.89 Å, so it doesn't simply lie on the face as that was cut.", "rev-vdW-DF2": 1.52, "r²SCAN+rVV10": 1.55, "optB88-vdW": 1.36, "RPBE": 2.36}], "agreement": {"margin": 0.05, "all methods but RPBE": {"on_each_member's_sign": {"agree": 62, "disagree": 0, "too_close_to_tell": 1}, "on_each_pair's_order": {"agree": 1676, "disagree": 59, "too_close_to_tell": 218}}, "all methods": {"on_each_member's_sign": {"agree": 58, "disagree": 4, "too_close_to_tell": 1}, "on_each_pair's_order": {"agree": 1597, "disagree": 118, "too_close_to_tell": 238}}, "r²SCAN+rVV10 against rev-vdW-DF2": {"on_each_member's_sign": {"agree": 62, "disagree": 0, "too_close_to_tell": 1}, "on_each_pair's_order": {"agree": 1738, "disagree": 22, "too_close_to_tell": 193}, "mean_difference": 0.118, "mean_absolute_difference_as_percent_of_the_mean_size": 12.0, "mean_absolute_difference_in_changes_between_members_as_percent_of_their_mean_size": 17.1}, "optB88-vdW against rev-vdW-DF2": {"on_each_member's_sign": {"agree": 62, "disagree": 0, "too_close_to_tell": 1}, "on_each_pair's_order": {"agree": 1762, "disagree": 8, "too_close_to_tell": 183}, "mean_difference": -0.0706, "mean_absolute_difference_as_percent_of_the_mean_size": 7.2, "mean_absolute_difference_in_changes_between_members_as_percent_of_their_mean_size": 10.5}, "RPBE against rev-vdW-DF2": {"on_each_member's_sign": {"agree": 58, "disagree": 4, "too_close_to_tell": 1}, "on_each_pair's_order": {"agree": 1683, "disagree": 46, "too_close_to_tell": 224}, "mean_difference": 0.697, "mean_absolute_difference_as_percent_of_the_mean_size": 67.8, "mean_absolute_difference_in_changes_between_members_as_percent_of_their_mean_size": 20.7}}}]}